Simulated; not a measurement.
{"title": "Selective deposition: the packing of a layer of Hthd [2,2,6,6-tetramethyl-3,5-heptanedione (enol)] on amorphous Si₃N₄ with 4.3 NH₂ and 4.3 NH per nm²", "series": [{"series": "Selective deposition: a layer of Hthd [2,2,6,6-tetramethyl-3,5-heptanedione (enol)] on each surface", "what_changes": "the surface"}, {"series": "Selective deposition: a layer of each inhibitor on amorphous Si₃N₄ with 4.3 NH₂ and 4.3 NH per nm²", "what_changes": "the inhibitor"}], "layer": "a layer of C₁₁H₁₉O₂ from Hthd, held by O–Si bonds, in place of some of the face's NH₂", "equation": "Hthd + NH₂* → C₁₁H₁₉O₂* + NH₃", "notation": "A star marks what is bound to the surface.", "method": {"slab": "The slab was cut from a glass that learned NEP potentials quenched from the melt, and that r²SCAN+rVV10 relaxed to zero stress. Its lower part is held, and the cut bonds there are capped with H. The learned PET-MAD-S 1.6 annealed both the glass and the slab's top, and r²SCAN+rVV10 then chose among several forms. For this record DFT relaxed all but the 39 held atoms of the slab's 105 (Si₃₁N₄₆H₂₈), in a periodic cell of 10.73 by 10.87 Å at 87° (1.16 nm²) that is 30 Å high.", "dft": "Plane-wave PAW DFT, with a cutoff of 540 eV (around which the plane waves fade out), the Γ point alone, Gaussian smearing of 0.01 eV and a dipole correction. Each gas is one molecule in a box, at the same cutoff. Structures were converged on r²SCAN+rVV10's own forces, nearly always to 0.04 eV/Å, and to 0.1 unless a doubt says otherwise, by our optimiser, in which a learned potential only chooses the next point. Each energy is then a single point with a search for lower electronic states, magnetic ones included. The values in HSE06-D3(BJ), optB88-vdW, rev-vdW-DF2 and ωB97M-V are such single points on r²SCAN+rVV10's structures, and not those methods' own minima or saddles.", "form": "Its form is the product of a first reaction on the clean face: condensation of its O–H with the face's N–H group.", "search": "Molecules were added one at a time, from 261 starts in all, which the potential PET-MAD (PET-MAD-S 1.6, learned from r²SCAN without spin), with D3(BJ) added, relaxed and ranked. In that search each took the lowest site that was left, and the earlier ones kept theirs, though DFT may have preferred other sites at each coverage. The best were also annealed from 450 K with a second learned potential. At each listed coverage DFT took a few steps from the best few of each search, and relaxed the lowest. A lower packing may exist.", "lower_forms": "In r²SCAN+rVV10, the search for a precursor's reactions on this layer found the layer with a hole 0.19 eV lower. DFT relaxed each such form, in which molecules or protons have moved. The energies below are the lowest forms', but the structures, their other properties and the run times are the first search's."}, "known_errors": ["This method's transition states missed our check against measurements: r²SCAN+rVV10 put 18 of 19, mostly of small molecules on silicon and metals, lower against the gas than experiments do, and was off by 0.38 eV on average (76% of their mean size, or 3.7 decades in a rate at 250 °C), and rev-vdW-DF2 by 0.30 eV (59%). A second check judged r²SCAN+rVV10's mean errors by pass marks that we fixed beforehand. Its measurements are mostly of small molecules, and its desorptions mostly of weakly bound ones, near 200 K. The 55 free-energy barriers to desorption from metals were 22% off, mostly too high, which passes, but is no better than guessing one value for all (rev-vdW-DF2 was 30% off, mostly too low, and misses). Without Au and Ag r²SCAN+rVV10's error is 32%, which would miss. The 31 on bare oxides and graphite were 18% off, which passes (rev-vdW-DF2 was 29% off, and misses). The 20 prefactors of desorption were 1.5 decades off, mostly too high, which only just passes, but is no better than guessing one value for all. The 16 free-energy barriers to a first reaction on metals were 26% off, mostly too low, which misses (rev-vdW-DF2 was 26% off, mostly too low, and misses). The 14 free-energy barriers to a layer's decomposition on metals were 51% off, mostly too high, which misses, and is no better than guessing one value for all (rev-vdW-DF2 was 50% off, and misses). The worst was four times too high, in a perfect layer that left its fragments no free site, and 3 more layers gave no value. The 10 chances that a precursor reacts at a collision were 4.2 decades off, too high in 8, which misses, and is no better than guessing one value for all (rev-vdW-DF2 was 4.0 decades off, too high in 8, and misses). About half of those references are our estimates from the dose that saturates a face, whereas the calculation is for its best site. The 12 chances that H₂ or CH₄ reacts at a collision with a metal were 1.6 decades off, too high in 12, which passes (rev-vdW-DF2 was 1.0 decades off, too high in 10, and passes). The 43 full layers' densities were 27% off, which misses. On metals the outcome was right for 42 of 43 molecules that react on heating, and 18 of 27 that leave whole, which misses. Another 5 of its slowest cases hadn't ended. No rate was checked for a precursor of Mo, Ru or Hf, on a native oxide, or for any precursor on a layer.", "Of 30 random early layers that were searched again, twice as hard and from another seed, 28 (nine on conductors) were compared in r²SCAN+rVV10, as the other two had since been given another form. The full layer's count changed in 10 (36%), by one molecule in seven and by two in three, so its density is rough. At the same coverage the mean energy of adding moved by 0.05 eV on average (4% of its mean size), either way. The first molecule's moved by over 0.1 eV in five, and by 0.69 eV (32%) at most.", "This is one patch of 1.2 nm² of one glass, whose sites differ from each other and from other patches'. Its top has tetrahedra that share an edge, which may be unusually reactive.", "Every molecule takes one form, that of the first on the clean face, and counts only if it lies about as close to the face as that. Later reactions, such as further bonds to the face or cross-links, are left out, as are the barriers to adding each molecule. The cell holds a whole number of molecules, so the density comes in steps of 0.86 per nm². A real layer has disorder and gaps that so small a cell can't show.", "Energies are electronic ones, extrapolated to no smearing, with no zero-point, thermal or entropy terms and no spin–orbit coupling. They hold for this slab and coverage, and the slab's size wasn't varied for this case.", "These are calculated steps on ideal slabs, and no forecast of whether or where a film grows, even where the methods agree. A rule that we built on such steps called 22 of 50 published cases of selective deposition rightly (44%), where always saying “no selectivity” gets 25.", "The Si₃N₄ slab isn't in its lowest form. The values here count from the slab as it was prepared, unless they say otherwise."], "coverages": {"about": "An energy of adding is the equation's, for each molecule that was added since the row before, and is negative where that is favourable. Heights are those of each molecule's top atom above the clean face's four highest heavy atoms. The hidden share and the widest opening (a circle's diameter) are of the molecules' van der Waals spheres, seen from straight above. The spacing is the mean distance to the nearest molecule's foot. Charges are Bader's, for each molecule's largest fragment. All but the energies are r²SCAN+rVV10's.", "in_order": [{"molecules": 0, "per_nm2": 0.0, "protons_on_the_face": {"N–H": 15}, "dipole_e_Å": 0.48, "levels_from_the_vacuum_eV": {"highest_filled": -4.53, "lowest_empty": -0.76}}, {"molecules": 1, "per_nm2": 0.9, "energy_of_adding_eV": {"r²SCAN+rVV10": -0.5, "rev-vdW-DF2": -0.41, "optB88-vdW": -0.69, "HSE06-D3(BJ)": -0.6, "ωB97M-V": -0.7}, "bonds_to_the_face": {"O–Si": {"for_each_molecule": 1.0, "mean_Å": 1.67}}, "hydrogen_bonds": {"the face's N–H to its O": {"for_each_molecule": 2.0, "mean_Å": 1.94}}, "heights_Å": [4.8], "spacing_Å": 10.7, "hidden_share": 0.47, "widest_opening_Å": 5.2, "charge_e": -0.87, "protons_on_the_face": {"N–H": 13}, "dipole_e_Å": 0.51, "levels_from_the_vacuum_eV": {"highest_filled": -4.49, "lowest_empty": -1.83}}, {"molecules": 2, "per_nm2": 1.7, "is": "the full layer", "bonds_to_the_face": {"O–Si": {"for_each_molecule": 1.0, "mean_Å": 1.68}}, "hydrogen_bonds": {"the face's N–H to its O": {"for_each_molecule": 2.0, "mean_Å": 2.08}}, "heights_Å": [5.0, 5.1], "spacing_Å": 7.3, "hidden_share": 0.9, "widest_opening_Å": 1.4, "charge_e": -0.89, "protons_on_the_face": {"N–H": 11}, "dipole_e_Å": 0.61, "levels_from_the_vacuum_eV": {"highest_filled": -4.31, "lowest_empty": -1.85}}, {"molecules": 3, "per_nm2": 2.6, "is": "one more than the full layer", "bonds_to_the_face": {"O–Si": {"for_each_molecule": 1.0, "mean_Å": 1.69}}, "hydrogen_bonds": {"the face's N–H to its O": {"for_each_molecule": 0.7, "mean_Å": 2.14}}, "heights_Å": [4.8, 6.4, 6.6], "spacing_Å": 5.2, "hidden_share": 0.99, "widest_opening_Å": 0.6, "charge_e": -0.88, "protons_on_the_face": {"N–H": 9}, "dipole_e_Å": 0.4, "levels_from_the_vacuum_eV": {"highest_filled": -4.67, "lowest_empty": -1.95}}]}, "full_layer": {"criterion": "By our own criterion the layer is full once further molecules would each gain over 0.6 eV less than the first, on average. That includes 0.1 eV, as its first molecule lies deeper than in the separate calculation on the clean face. The rest is the least limit that we use.", "molecules": 2, "per_nm2": 1.7, "count_by_each_method_among_the_listed_coverages": {"r²SCAN+rVV10": 2, "rev-vdW-DF2": 2, "optB88-vdW": 2, "HSE06-D3(BJ)": 2, "ωB97M-V": 2}}, "values": [{"quantity": "the energy of adding the first molecule", "eV": {"r²SCAN+rVV10": -0.5, "rev-vdW-DF2": -0.41, "optB88-vdW": -0.69, "HSE06-D3(BJ)": -0.6, "ωB97M-V": -0.7}, "agreement": "The slab's 5 methods with dispersion agree on the sign, and span 0.29 eV, or 58% of r²SCAN+rVV10's value."}, {"quantity": "the mean energy of adding a molecule, up to the full layer", "eV": {"r²SCAN+rVV10": -0.47, "rev-vdW-DF2": -0.38, "optB88-vdW": -0.77, "HSE06-D3(BJ)": -0.54, "ωB97M-V": -0.73}, "agreement": "The slab's 5 methods with dispersion agree on the sign, and span 0.39 eV, or 83% of r²SCAN+rVV10's value."}], "structure": {"about": "The full layer as r²SCAN+rVV10 relaxed it, in Å, without the hydrogens on carbon. The vacuum lies along +z.", "cell_in_the_plane": [[10.73, 0.0], [0.59, 10.85]], "molecules": ["C -3.24 -1.00 16.74; C -2.36 0.07 17.39; C -1.76 -0.48 18.69; C -3.21 1.31 17.71; C -1.32 0.52 16.35; O -1.70 0.67 15.19; C 0.03 0.80 16.79; C 1.04 1.34 16.05; O 0.87 1.72 14.80; C 2.42 1.58 16.68; C 3.11 2.79 16.04; C 3.29 0.32 16.45; C 2.34 1.82 18.19", "C 9.36 6.42 18.34; C 10.08 6.00 17.04; C 10.20 4.47 17.02; C 11.46 6.64 17.02; C 9.27 6.44 15.80; O 9.84 7.02 14.87; C 7.86 6.19 15.84; C 6.86 6.73 15.09; O 7.01 7.44 13.97; C 5.41 6.64 15.57; C 4.87 8.07 15.74; C 5.26 5.92 16.92; C 4.56 5.89 14.55"], "atoms_of_the_face_that_they_are_bonded_to": "Si 7.94 7.45 12.56; Si 1.27 1.39 13.22"}, "notes_on_the_results": {"doubts": ["By r²SCAN+rVV10 this form wouldn't be taken up in 100 s at 100 Pa and then stay for a second, between 100 and 300 °C, so the layer may not form."]}, "run_times": ["search for a layer's packing with the learned potential PET-MAD and D3(BJ), 3 runs (137 to 201 atoms): 582 to 802 s each on 32 vCPUs (AMD EPYC).", "r²SCAN+rVV10 relaxation, with the learned potential PET-MAD choosing the steps, 3 runs (105 to 134 atoms): 31 to 213 s each on 16 vCPUs (AMD EPYC, Intel Xeon).", "r²SCAN+rVV10 single point, with a search for lower electronic states, 6 runs (105 to 192 atoms): 42 to 183 s each on 16 vCPUs (AMD EPYC, Intel Xeon).", "anneals by molecular dynamics, and relaxations with a learned potential, and not DFT, 3 runs (134 to 192 atoms): 42 to 93 s each on one shared H100.", "r²SCAN+rVV10 start of a relaxation, with the learned potential PET-MAD choosing the steps, 15 runs (134 to 192 atoms): 45 to 241 s each on 16 vCPUs (AMD EPYC, Intel Xeon).", "r²SCAN+rVV10 relaxation of a molecule in the DFT code, with the learned potential PET-MAD choosing the steps (33 atoms): 61 s on 16 vCPUs (Intel Xeon).", "r²SCAN+rVV10 single point of a molecule in the DFT code, with a search for lower electronic states (33 atoms): 50 s on 16 vCPUs (AMD EPYC).", "r²SCAN+rVV10 relaxation of a molecule in the DFT code, with the learned potential PET-MAD choosing the steps (4 atoms): 41 s on 8 vCPUs (Intel Xeon).", "r²SCAN+rVV10 single point of a molecule in the DFT code, with a search for lower electronic states (4 atoms): 90 s on 8 vCPUs (Intel Xeon).", "search for a layer's weakest molecule with the learned potential PET-MAD and D3(BJ) (169 atoms): 73 s on 16 vCPUs (AMD EPYC).", "rev-vdW-DF2 single point, with a search for lower electronic states, 5 runs (105 to 192 atoms): 33 to 106 s each on 16 vCPUs (AMD EPYC, Intel Xeon).", "optB88-vdW single point, with a search for lower electronic states, 5 runs (105 to 192 atoms): 31 to 93 s each on 16 vCPUs (AMD EPYC, Intel Xeon).", "HSE06-D3(BJ) single point, with a search for lower electronic states (105 atoms): 13 s on one H200.", "ωB97M-V single point, with a search for lower electronic states (105 atoms): 24 s on one H200.", "HSE06-D3(BJ) single point, with a search for lower electronic states, 4 runs (134 to 192 atoms): 227 to 475 s each on 16 vCPUs (Intel Xeon).", "ωB97M-V single point, with a search for lower electronic states, 4 runs (134 to 192 atoms): 1,007 to 2,082 s each on 16 vCPUs (Intel Xeon).", "rev-vdW-DF2 single point of a molecule in the DFT code, with a search for lower electronic states (33 atoms): 84 s on 16 vCPUs (Intel Xeon).", "optB88-vdW single point of a molecule in the DFT code, with a search for lower electronic states (33 atoms): 25 s on 16 vCPUs (AMD EPYC).", "HSE06-D3(BJ) single point of a molecule in the DFT code, with a search for lower electronic states (33 atoms): 12 s on one H100.", "ωB97M-V single point of a molecule in the DFT code, with a search for lower electronic states (33 atoms): 19 s on one H100.", "rev-vdW-DF2 single point of a molecule in the DFT code, with a search for lower electronic states (4 atoms): 37 s on 8 vCPUs (Intel Xeon).", "optB88-vdW single point of a molecule in the DFT code, with a search for lower electronic states (4 atoms): 51 s on 8 vCPUs (Intel Xeon).", "HSE06-D3(BJ) single point of a molecule in the DFT code, with a search for lower electronic states (4 atoms): 52 s on 8 vCPUs (Intel Xeon).", "ωB97M-V single point of a molecule in the DFT code, with a search for lower electronic states (4 atoms): 142 s on 8 vCPUs (Intel Xeon)."]}